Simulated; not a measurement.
{"formula": "FeOSe", "space_group": "P2_1/c", "property": "band gap and magnetic moments under pressure", "method": {"name": "r²SCAN, from cells of slightly less and more volume with the shape and atoms relaxed, at 0 K", "program": "dft", "known_error": "In our tests of r²SCAN on nine mostly stiff crystals without moments, the gap's dE/d ln V was on average 1.0 eV from the measured one and its dE/dP 7 meV per GPa, though a soft crystal's error per GPa can be many times that, and those tests say nothing of a magnet's slopes."}, "notes": ["The remaining notes are on the crystal's structure and ground state.", "r²SCAN can choose the wrong magnetic order, or give one to a crystal that really has none."], "caution": "Some of these results are doubtful; see the notes after them.", "values": {"gap_slope_with_pressure_meV_per_GPa": -17.5, "gap_slope_with_log_volume_eV": 1.56, "least_direct_gap_slope_with_log_volume_eV": null, "log_moment_slope_with_log_volume": 0.25, "hydrostatic_bulk_modulus_GPa": 89.0}, "structure": {"cell": {"a": 5.741, "b": 5.471, "c": 5.617, "beta": 104.6}, "sites": [["Fe", "4e", 0.206, 0.0194, 0.2331], ["O", "4e", 0.1501, 0.1094, 0.8492], ["Se", "4e", 0.3221, 0.5995, 0.1756]], "relaxed_in": "r²SCAN", "starting_structure": "a calculated one from the Alexandria database"}, "ground_state": {"method": "r²SCAN", "program": "dft", "energy_above_hull_meV_per_atom": 460, "band_gap_eV": 0.07, "magnetic_order": "antiferromagnetic"}, "notes_on_the_results": {"notes": ["With 1% less and more volume (steps of 0.01 in ln V), and the shape and atoms relaxed, in the same magnetic order, the pressure changes by +0.91 and −0.87 GPa, which is a bulk modulus of 89.0 GPa. Each 1% of volume changes a by 0.35%, b by 0.28% and c by 0.29%, and the angles too.", "The r²SCAN gap changes by −14 meV when squeezed and by +17 meV when stretched, so dE/d ln V is 1.56 eV and dE/dP is −17.5 meV per GPa.", "The least direct gap changes by −7 meV when squeezed and by +13 meV when stretched. Those make no single slope. The squeezed side alone gives a dE/d ln V of 0.72 eV and the stretched side 1.26, and neither counts as a result.", "The integral of the spin density's size, which is 1.25 μB per atom, changes by −0.26% when squeezed and by +0.24% when stretched, so d ln m/d ln V is 0.25.", "The remaining notes are on the crystal's structure and ground state.", "Without a U, the gap in r²SCAN of a compound with moments on an open d shell can be several times too narrow."]}, "run_times": {"this_property": ["r²SCAN relaxation in a fixed cell, 9 runs (12 atoms, 240 k-points, spin-polarised): from 20 s (1 step) to 93 s (6 steps) on 16 vCPUs, summing to 7.4 min.", "r²SCAN single point with band energies, 3 runs (12 atoms, 240 k-points, bands at 360 k-points, spin-polarised): 41 to 42 s each on 16 vCPUs (AMD EPYC), summing to 2.1 min.", "Together these used 2.5 vCPU-hours."]}}